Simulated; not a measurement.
{"formula": "GdI2Cl", "space_group": "C2/m", "property": "Mössbauer parameters", "of": {"nucleus": "155Gd"}, "method": {"name": "r²SCAN+rVV10", "program": "dft", "known_error": "In our tests its isomer shifts missed 17 measured ones by 0.02 mm/s on average, of a range of 0.7."}, "notes": ["The parameters are for atoms at rest. Velocities are for the γ ray of 86.5 keV. The coupling is eQVzz, for the ground level's tabulated quadrupole moment Q of +1270 mb (Stone, IAEA, INDC(NDS)-0833, 2021).", "The isomer shift is against a source in SmPd₃, from the density at the nucleus by a straight line that is fitted to the measured shifts of 17 sites. Thirteen of those sites are in closely related silicides, and none is in an oxide. In our tests on three metals, Vzz was 0.4 to 1.6 times the measured one.", "Spin–orbit coupling is left out, which can move the gradients at and beside Gd and I. In our tests it moved some heavy elements' by next to nothing, and Bi's in Bi₂Se₃ by over half.", "The gradients are those of the magnetic state, whose order, uneven filling of the orbitals or slight distortion can give a site a gradient or an asymmetry that the structure's symmetry forbids.", "The remaining notes are on the crystal's structure and ground state.", "The gap of a halide in r²SCAN+rVV10 is typically 25 to 35% too narrow, by our tests.", "With spin–orbit coupling a gap in r²SCAN+rVV10 is usually too narrow, so it needn't be nearer the real one than the gap without.", "r²SCAN+rVV10 can choose the wrong magnetic order, or give one to a crystal that really has none."], "structure": {"cell": {"a": 7.574, "b": 12.484, "c": 7.29, "beta": 108.85}, "sites": [["Gd", "4g", 0, 0.1612, 0], ["I", "8j", 0.2492, 0.168, 0.745], ["Cl", "4i", 0.1926, 0, 0.2158]], "relaxed_in": "r²SCAN+rVV10", "starting_structure": "a calculated one, made by putting other elements into a structure from the Materials Project or the Crystallography Open Database and relaxing it with the learned potential PET-OMat"}, "values": {"sites": {"Gd": {"isomer_shift_mm_per_s": 0.53, "quadrupole_coupling_mm_per_s": -1.67, "Vzz_1e21_V_per_m2": -3.79, "asymmetry": 0.67, "Vzz_axis": "along b"}}}, "ground_state": {"method": "r²SCAN+rVV10", "program": "dft", "energy_above_hull_meV_per_atom": 38, "magnetic_order": "antiferromagnetic"}, "notes_on_the_results": {"notes": ["No hyperfine field is given, since in our tests at Eu and Gd its contact part was 3 to 8 times the whole measured field."]}, "run_times": {"this_property": ["r²SCAN+rVV10 single point with electric field gradients (8 atoms, 5×5×5 k-mesh, spin-polarised): 36 s on 16 vCPUs (AMD EPYC)."]}}